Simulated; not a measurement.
{"formula": "Co4NiRh", "space_group": "P-1", "property": "plasma frequency and Fermi velocity", "method": {"name": "r²SCAN", "program": "The DFT code and BoltzTraP2 26.3.1", "known_error": "In our tests on 28 metals, its plasma frequencies missed the measured ones by 13% in the median and were mostly too high, most of all in the magnets Fe and FeSn, at 1.7 and 2.6 times the measured."}, "notes": ["BoltzTraP2 interpolated the bands from 16651 irreducible k-points. The sums over the Fermi surface are at 300 K, without spin–orbit coupling. The plasma frequency is Drude's, unscreened. All electrons are taken to have one mean free path λ, which isn't calculated. Correlations that make electrons heavier are left out.", "These are the figures of the magnetic order that is given, and can change much with that order.", "The remaining notes are on the crystal's structure and ground state.", "r²SCAN puts the magnetic metals Cr, Fe and Co too low in energy beside many of their compounds, so one that has been made can seem unstable, most of all where that element is among its competing phases.", "r²SCAN can give a metal moments that are too large, or that the real one lacks, and can choose the wrong order."], "caution": "The crystal's structure or ground state is in some doubt; see the notes after the results.", "structure": {"cell": {"a": 5.063, "b": 5.111, "c": 5.571, "alpha": 103.23, "beta": 102.92, "gamma": 90.14}, "sites": [["Co", "2i", -0.0002, 0.262, 0.4981], ["Co", "2i", 0.1642, 0.4207, 0.1711], ["Co", "2i", 0.3284, 0.584, 0.8346], ["Co", "2i", 0.4997, 0.7382, 0.499], ["Ni", "2i", 0.1692, 0.9163, 0.1764], ["Rh", "2i", 0.3274, 0.0848, 0.8257]], "relaxed_in": "r²SCAN", "starting_structure": "a calculated one from the Alexandria database"}, "values": {"plasma_frequency_eV": 5.11, "rms_fermi_velocity_1e5_m_per_s": 3.55, "resistivity_times_mean_free_path_1e-16_ohm_m2": 9.31, "lowest_plasma_frequency_eV": 4.65, "highest_plasma_frequency_eV": 5.48, "resistivity_times_mean_free_path_along_best_axis_1e-16_ohm_m2": 8.34, "resistivity_times_mean_free_path_along_worst_axis_1e-16_ohm_m2": 10.2, "spin_polarisation_of_current_percent": 49}, "ground_state": {"method": "r²SCAN", "program": "dft", "energy_above_hull_meV_per_atom": 44, "magnetic_order": "ferromagnetic"}, "notes_on_the_results": {"notes": ["The plasma frequency is 5.48 eV at 10° from [110], 5.17 at 13° from [011] and 4.65 at 4° from [1−11], with a root mean square of 5.11.", "The resistivity times λ is 8.34 × 10⁻¹⁶ Ω m² at 15° from a, 9.58 at 8° from [011] and 10.2 at 11° from [1−11], with a harmonic mean of 9.31.", "The mean plasma frequency is 4.41 eV for the majority spin and 2.58 eV for the minority spin, which add in squares. In these sums the two spins have 0.13 and 0.77 states per eV and atom, with root-mean-square velocities of 7.97 and 1.94 × 10⁵ m/s. With one relaxation time, the current's spin polarisation is 49%, in favour of the majority spin.", "The remaining notes are on the crystal's structure and ground state.", "The ground state leaves out spin–orbit coupling, which is strong on Rh, and can change or remove the moments, and with them the order and any gap."]}, "run_times": {"this_property": ["r²SCAN single point with band energies, 85 runs (12 atoms, 700 k-points, spin-polarised): from 49 s (bands at 320 k-points) to 4.5 min (bands at 319 k-points) on 16 vCPUs, summing to 3.5 h.", "BoltzTraP2, band interpolation and Boltzmann transport, 3 runs (12 atoms): from 28 s (23 bands, 244 irreducible k-points) to 45 s (24 bands, 1,948 irreducible k-points) on 4 vCPUs (Intel Xeon), summing to 1.7 min.", "BoltzTraP2, band interpolation and Boltzmann transport, 2 runs (12 atoms, 24 bands): 1.7 min (5,748 irreducible k-points) and 14 min (16,651 irreducible k-points) on 32 vCPUs (AMD EPYC).", "Together these used 64 vCPU-hours."]}}